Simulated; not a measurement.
{"formula": "AuAsTeO6", "space_group": "P-31c", "property": "Seebeck coefficient against doping and temperature", "of": {"carriers": "electrons"}, "method": {"name": "Boltzmann equation at a constant relaxation time, on HSE06's bands with spin–orbit coupling, as our own script fitted them to its levels and r²SCAN's", "program": "The DFT code and BoltzTraP2 26.3.1", "known_error": "In our tests on five undoped semimetals at 300 K, it had the wrong sign in two, and missed the measured coefficients by 8 to 79 μV/K, while it gave another, Fe₂VAl, a false gap of about 1 eV. In later tests with the DFT code on ScAs and WSi₂, whose bands overlap by over 1 eV, it had the right signs, and missed their small coefficients by up to 7 μV/K. Our only test on a doped crystal whose bands overlap by over 0.1 eV in r²SCAN was Cu₃SbSe₄, which is really a semiconductor, and there it missed measured coefficients by up to 370 μV/K."}, "notes": ["BoltzTraP2 interpolated the bands from 196 k-points that symmetry leaves distinct, and misses further points near the edges by about 6 meV.", "The undoped values hang on the gap, and the coefficient above all on the assumption that electrons and holes have the same relaxation time. At 300 K they hold only for a perfect crystal, since a real one's defects can outnumber so few carriers. At 300 K the coefficient can be tens of μV/K off, since the sums count no state over 18 kT from the Fermi level.", "Each mass is that of one parabolic band with as many electrons and the same conductivity or Seebeck coefficient. Those are of the electrons alone, and count the undoped crystal's own among them.", "The values without an axis are for grains of all orientations side by side.", "While one sign of carrier conducts, the coefficient depends on how the relaxation time changes with energy, and not on its length. The second set of values has scattering in proportion to the density of states, which in doped crystals missed measurements by more, nearly always falling short, and sometimes had the wrong sign.", "The highest power factor is sought among the dopings of 10¹⁷ to 10²¹ per cm³ that give the coefficient the carriers' own sign, and leave the Fermi level within 0.5 eV of the gap.", "Doping only moves the Fermi level in the static crystal's bands, which is crude at 10²¹ per cm³. Phonon drag and polarons are left out, and whether the crystal can be so doped or so heated isn't calculated."], "caution": "Some of these results are doubtful; see the notes after them.", "structure": {"cell": {"a": 5.04, "c": 10.705}, "sites": [["Au", "2b", 0, 0, 0], ["As", "2c", "1/3", "2/3", 0.25], ["Te", "2d", "2/3", "1/3", 0.25], ["O", "12i", 0.0136, 0.3844, 0.1513]], "relaxed_in": "r²SCAN", "starting_structure": "a guess, made by putting other elements into a known structure and scaling its cell"}, "values": {"seebeck_coefficient_microvolt_per_K": null}, "ground_state": {"method": "r²SCAN", "program": "dft", "energy_above_hull_meV_per_atom": 132, "magnetic_order": "none"}, "notes_on_the_results": {"notes": ["The fit to HSE06's levels misses by more than our check allows. So the figures are only a guide, and aren't counted as this crystal's values.", "The bands are r²SCAN's, corrected by a fit to HSE06's own levels at 62 k-points. Near the edges the fit misses a point that is left out of it by about 34 meV, on average.", "The bands have a gap of 0.48 eV, against an overlap of 0.10 eV in r²SCAN with spin–orbit coupling.", "Within 0.3 eV of their bottom, the conduction bands have minima at Γ (one valley). Near the valence band's top the fit misses one of HSE06's own levels by 200 meV.", "If the real crystal has a gap, even HSE06 may leave it too narrow or closed, since the structure was relaxed without one, which can move the bonds that set it.", "The undoped crystal's own electrons and holes change the coefficient by 10 μV/K or more up to 10¹⁸ per cm³ at 600 K and up to 10¹⁹ at 900 K, and the second set's often at heavier doping and lower temperature too. Those values hang on the gap, and on giving electrons and holes the same relaxation time.", "A null Seebeck coefficient at one doping is where the Fermi level would lie over 0.5 eV beyond the gap, which wasn't calculated.", "The remaining notes are on the crystal's structure and ground state.", "The ground state's bands, in r²SCAN, touch or overlap only slightly, and that functional can close a real gap.", "Spin–orbit coupling takes the ground state's density of states at the Fermi level from 0.08 to 0.11 per eV per atom."]}, "run_times": {"this_property": ["r²SCAN+SOC single point with band energies, 11 runs (18 atoms, 256 k-points): from 10 s (bands at 5 k-points) to 72 s (bands at 81 k-points) on 16 vCPUs, summing to 7.5 min.", "Gaussian-process model of a hybrid's correction to the bands, 5 runs: 1 to 3 s each on 4 vCPUs (AMD EPYC), summing to 8 s.", "HSE06+SOC single point with band energies, 9 runs (18 atoms, 32 k-points, bands at 6 k-points, light settings): 81 s to 2.8 min each on 32 vCPUs, summing to 19 min.", "BoltzTraP2, band interpolation and Boltzmann transport (18 atoms, 8 bands, 196 irreducible k-points): 13 s on 4 vCPUs (AMD EPYC).", "BoltzTraP2, band interpolation and search for valleys (18 atoms, 8 bands, 196 irreducible k-points): 10 s on 4 vCPUs (AMD EPYC).", "Together these used 12 vCPU-hours."]}}